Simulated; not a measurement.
{"formula": "La2MnScS5", "space_group": "Cmc2_1", "property": "Bader charges", "method": {"name": "r²SCAN, with Bader's analysis of the density", "program": "our DFT code", "known_error": "In our tests on over 100 crystals, our DFT code's and VASP's mean charges of an element differed by 0.01 e in the median, and by about 0.3 e at most, in perchlorates, where our DFT code's match a calculation with all the electrons."}, "notes": ["Sites are numbered by element in the order of the structure's list, and are given only where an element's atoms differ by 0.05 e or more.", "A Bader charge is not an oxidation state: in a salt it's usually smaller, and in an alloy it also counts how the atoms share the space.", "Our own script averages the atoms' charges, and gives any maximum of the density on a bond between two like atoms of a non-metal or metalloid to those atoms.", "Electrons between the atoms, as in an electride, count as an atom's unless the density has a maximum there.", "The remaining notes are on the crystal's structure and ground state.", "Without a U, r²SCAN can turn an insulating sulfide or selenide with moments into a metal, as r²SCAN did GaV₄S₈ in our tests, though most such metals had no gap in HSE06 either.", "r²SCAN can give a metal moments that are too large, or that the real one lacks, and can choose the wrong order."], "structure": {"cell": {"a": 3.927, "b": 16.695, "c": 11.937}, "sites": [["La", "4a", 0, 0.114, 0], ["La", "4a", 0, 0.1338, 0.3771], ["Mn", "4a", 0, 0.4489, 0.2359], ["Sc", "4a", 0, 0.2022, 0.6713], ["S", "4a", 0, 0.0505, 0.6305], ["S", "4a", 0, 0.288, 0.0249], ["S", "4a", 0, 0.3124, 0.3212], ["S", "4a", 0, 0.3561, 0.6845], ["S", "4a", 0, 0.4947, 0.9138]], "relaxed_in": "r²SCAN", "starting_structure": "a calculated one from the Alexandria database"}, "values": {"mean_charges_e": {"La": 1.84, "Mn": 1.14, "Sc": 1.78, "S": -1.32}, "charges_of_unlike_sites_e": {"S1": -1.24, "S2": -1.35, "S3": -1.38, "S4": -1.36, "S5": -1.27}, "mean_basin_volumes_Å3": {"La": 21.0, "Mn": 12.4, "Sc": 10.6, "S": 26.1}}, "ground_state": {"method": "r²SCAN", "program": "our DFT code", "energy_above_hull_meV_per_atom": 33, "magnetic_order": "antiferromagnetic"}, "run_times": {"this_property": ["Our DFT code, r²SCAN single point with Bader charges (36 atoms, 140 k-points, spin-polarised): 17 min on 16 vCPUs (AMD EPYC)."]}}